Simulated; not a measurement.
{"formula": "RbLiNd2Mo4O16", "space_group": "C2/c", "property": "band gap under pressure", "method": {"name": "r²SCAN, from cells of slightly less and more volume with the shape and atoms relaxed, at 0 K", "program": "our DFT code", "known_error": "In our tests of r²SCAN on nine mostly stiff crystals without moments, the gap's dE/d ln V was on average 1.0 eV from the measured one and its dE/dP 7 meV per GPa, though a soft crystal's error per GPa can be many times that; none of those tests used our PAW files with 4f in the core."}, "notes": ["With 4f held in the core, the band edges are those of the other electrons, and the real crystal may have a 4f level between them.", "The remaining notes are on the crystal's structure and ground state.", "Nd is calculated as trivalent, with its 4f electrons held in the core, so their moment and levels are left out. Its PAW file is pslibrary's, regenerated with an added f projector that was set by agreement with VASP.", "The gap in r²SCAN is usually too narrow, but the 4f levels that are left out, above all Pr's and Tb's, can really lie inside a wide gap, and make the real one narrower still."], "caution": "Some of these results are doubtful; see the notes after them.", "structure": {"cell": {"a": 5.32, "b": 13.006, "c": 19.64, "beta": 93.24}, "sites": [["Rb", "4e", 0, 0.0343, 0.25], ["Li", "4e", 0, 0.3152, 0.25], ["Nd", "8f", 0.0007, 0.1464, 0.4664], ["Mo", "8f", 0.01, 0.2527, 0.6495], ["Mo", "8f", 0.0164, 0.4379, 0.093], ["O", "8f", 0.106, 0.4075, 0.3296], ["O", "8f", 0.1313, 0.1375, 0.8297], ["O", "8f", 0.1499, 0.3343, 0.0431], ["O", "8f", 0.169, 0.239, 0.5693], ["O", "8f", 0.2228, 0.4567, 0.6024], ["O", "8f", 0.2294, 0.2871, 0.7146], ["O", "8f", 0.2455, 0.0198, 0.54], ["O", "8f", 0.2366, 0.3444, 0.8651]], "relaxed_in": "r²SCAN", "starting_structure": "a calculated one from the Materials Project"}, "values": {"gap_slope_with_pressure_meV_per_GPa": -36.7, "gap_slope_with_log_volume_eV": 1.74, "least_direct_gap_slope_with_log_volume_eV": 1.28, "hydrostatic_bulk_modulus_GPa": 47.5}, "ground_state": {"method": "r²SCAN", "program": "our DFT code", "energy_above_hull_meV_per_atom": 0, "band_gap_eV": 3.73, "magnetic_order_without_4f_moments": "none"}, "notes_on_the_results": {"notes": ["With 2% less and more volume (steps of 0.02 in ln V), and the shape and atoms relaxed, the pressure changes by +1.03 and −0.87 GPa, which is a bulk modulus of 47.5 GPa. Each 1% of volume changes a by 0.36%, b by 0.20% and c by 0.46%, and the angles too.", "The r²SCAN gap changes by −35 meV when squeezed and by +34 meV when stretched, so dE/d ln V is 1.74 eV and dE/dP is −36.7 meV per GPa.", "The least direct gap changes by −24 meV when squeezed and by +28 meV when stretched, so its dE/d ln V is 1.28 eV and its dE/dP is −27.0 meV per GPa.", "Its elastic constants didn't settle whether the structure is mechanically stable, and these results are for it with its symmetry kept."]}, "run_times": {"this_property": ["Our DFT code, r²SCAN relaxation in a fixed cell, 7 runs (48 atoms, 75 k-points): from 57 s to 4.0 min (both of those: 7 steps) on 16 vCPUs, summing to 17 min.", "Our DFT code, r²SCAN single point with band energies, 3 runs (48 atoms, bands at 32 k-points): from 16 s (20 k-points) to 64 s (24 k-points) on 16 vCPUs, summing to 2.0 min.", "Together these used 5.0 vCPU-hours."]}}